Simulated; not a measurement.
{"formula": "Y3Cu3Ga8", "space_group": "Immm", "property": "optical response and colour of a metal", "method": {"name": "r²SCAN", "program": "dft", "known_error": "In our tests on 21 metals, its reflectance near 633 nm missed the measured one by 4 percentage points in the median, but by 19 to 28 in copper, TiN and AuAl₂, and in an earlier test by 38 in VN."}, "notes": ["The spectrum is that of independent particles, without local fields or spin–orbit coupling. The free electrons' damping isn't calculated, but taken as 0.1 eV. The transitions between bands are smeared by 0.1 eV, and their lifetimes, which would smooth peaks and dips, are left out.", "A reflectance is a flat surface's at normal incidence, and the colour is that of its mirror reflection in daylight. They and ε are means over polarisations. The film is free-standing and has that mean ε, and the sunlight is AM1.5G. The sphere is far smaller than the wavelength, and a value for a range is a mean over photon energy.", "r²SCAN puts the filled d bands of Cu too high, so any transitions from them begin too low, in a true metal by some tenths of an eV.", "The lowest plasmon is taken as the first energy at which ε₁ rises through zero with an ε₂ under 2, or under 5 if that zero is sharp. The strongest peak of energy loss can lie far higher. Over 8 eV ε₁ often grazes zero, so the plasmon can be many eV wide, and another zero could have counted. Its energy hasn't been tested against measurement."], "structure": {"cell": {"a": 4.204, "b": 9.362, "c": 12.324}, "sites": [["Y", "2a", 0, 0, 0], ["Y", "4i", 0, 0, 0.3042], ["Cu", "2d", 0.5, 0, 0.5], ["Cu", "4h", 0, 0.192, 0.5], ["Ga", "8l", 0, 0.2885, 0.1292], ["Ga", "8l", 0, 0.3644, 0.3445]], "relaxed_in": "r²SCAN", "starting_structure": "a calculated one from the Alexandria database"}, "values": {"unscreened_plasma_energy_of_free_electrons_eV": 3.02, "least_unscreened_plasma_energy_over_polarisations_eV": 2.81, "polarisation_of_plasmon_and_onset": "along a", "lowest_plasmon_eV": 14.47, "interband_onset_eV": null, "reflectance_percent": {"450 nm": 58, "550 nm": 57, "633 nm": 60, "650 nm": 61}, "permittivity_at_633_nm": {"ε1": -0.69, "ε2": 30}, "interband_ε2": {"0.5 eV": 60, "0.75 eV": 38, "1 eV": 38, "1.25 eV": 40, "1.5 eV": 31, "2 eV": 28, "3 eV": 21, "5 eV": 7.9}, "plasmonic_quality_−ε1/ε2_at_633_nm": 0.02, "colour_CIELAB": {"L*": 81, "a*": 1, "b*": 0, "C*": 1}, "sunlight_absorbed_by_an_opaque_piece_percent": 40, "daylight_through_a_10_nm_film_percent": 16, "width_of_hyperbolic_range_eV": 0.0, "absorption_of_a_small_sphere_in_water_um2_per_um3": {"400 to 700 nm": 11, "700 to 1350 nm": 3.7}, "mean_interband_ε2_from_800_to_2500_nm": 40}, "ground_state": {"method": "r²SCAN", "program": "dft", "energy_above_hull_meV_per_atom": 35, "magnetic_order": "none"}, "notes_on_the_results": {"notes": ["The free electrons' plasma energy is 3.02 eV (3.3 along a, 2.8 along b and 2.9 along c). The plasmon is given for light polarised along a, where the crystal conducts best. That polarisation's ε₁ first rises through zero at 0.87 eV, but with an ε₂ of 35 that is too damped to count as a plasmon. The lowest zero that is sharp, or has little loss, is the plasmon at 14.47 eV.", "For light polarised along a, the ε₂ of the transitions between bands is already over 1 at 0.3 eV, the lowest energy that is looked at, so no onset is given. A clear window, in which it stays under 1 just above the plasmon, is looked for only where the plasmon lies under 5 eV.", "At 633 nm, by axis, ε is 3.5 + 28i along a, −5.0 + 27i along b and −0.59 + 34i along c. Depending on the polarisation, it reflects 57% along a, 62% along b and 62% along c, a contrast of 5 points.", "The absorption of a small sphere of it in water has no strong, clear peak between 0.5 and 5 eV, but rises to 67 μm² per μm³ by 5 eV. The sphere's plasmon needs ε₁ near −3.5 and a small ε₂.", "From 1.59 eV to 2.47 eV, ε₁ is negative for one polarisation and positive for another, and that is the widest of several such stretches. But to count as hyperbolic it has to be larger in size than ε₂ in both, and no such range is 0.05 eV wide. Within that stretch it comes nearest at 1.86 eV, where ε is 5.3 + 30i along a, −5.2 + 30i along b and 5.1 + 37i along c."]}, "run_times": {"this_property": ["r²SCAN single point with independent-particle optics (14 atoms, 288 k-points, 144-point k-mesh for the optics, 186 bands, k·p interpolation between the k-points): 3.2 min on 4 vCPUs (AMD EPYC)."]}}